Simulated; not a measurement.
{"formula": "CaGeO3", "space_group": "Pnma", "property": "point defect", "of": {"defect": "Sb on Ge's site"}, "method": {"name": "HSE06 supercell at one k-point, with the atoms held where r²SCAN left them after a search in PBEsol, and corrected for its size", "program": "VASP 6.6.1, with our DFT code for the band gap and the permittivities, and pydefect 0.10.1 for the correction", "known_error": "Twenty donors' levels were 0.13 eV from measured ones on average, but the eight deeper than 0.1 eV were 0.3 off and the worst 1.2."}, "notes": ["Charges from +1 to −1 were calculated, in a supercell of 80 atoms whose images lie 10.5 Å apart. There, at one mean-value k-point, away from Γ, VASP relaxed nine defect structures with PBEsol, and then, with r²SCAN, the best at each charge that the defect held. A relaxation stops, often at its first step in the second functional, once it is predicted to gain under 4 meV more in the first or 8 meV in the second, and that gain is counted. One that runs out of steps may have up to 50 meV left. The size correction (after Kumagai and Oba) uses a static permittivity of 17.1 to 19.0 by axis.", "Only the nearest neighbours are listed, so longer bonds may be left out.", "The remaining notes are on the crystal's structure and ground state.", "A real form can lie above another if it is made at high pressure or temperature. DFT can also misrank two forms, as r²SCAN puts rutile above anatase, and hcp Co above bcc.", "The gap in r²SCAN is typically 20 to 30% too narrow, by our tests."], "caution": "Some of these results are doubtful; see the notes after them.", "values": {"host_band_gap_eV": 3.88, "stable_charges": [1, 0], "transition_levels": [{"charges": "+1/0", "above_valence_band_eV": 3.86, "below_conduction_band_eV": 0.02, "kind": "shallow donor"}]}, "structure": {"cell": {"a": 5.285, "b": 7.449, "c": 5.261}, "sites": [["Ca", "4c", 0.035, 0.25, 0.493], ["Ge", "4a", 0, 0, 0], ["O", "4c", 0.4882, 0.25, 0.5676], ["O", "8d", 0.2145, 0.5351, 0.7136]], "relaxed_in": "r²SCAN", "starting_structure": "a calculated one from the Materials Project"}, "ground_state": {"method": "r²SCAN", "program": "our DFT code", "energy_above_hull_meV_per_atom": 65, "magnetic_order": "none"}, "notes_on_the_results": {"notes": ["VASP then ran HSE06 on two of the defect's structures and on the perfect cell, with the atoms held. Those are the states that were stable in r²SCAN or might become so, and the hybrid hasn't tested any other charge. The valence-band top is the perfect cell's highest level, moved by r²SCAN's step from its k-point to the true top, and the gap of 3.9 eV is HSE06's by our DFT code.", "As the Fermi level rises through the gap, the defect's charge goes from +1 to 0. (+1/0) is shallow: no deeper state of its electron was found, and a hydrogen-like model with a calculated band mass of 0.51 free-electron masses binds it by roughly 0.021 eV. No negative state was found to be stable in the gap.", "Counting from the valence-band top, the study from r²SCAN's energies, in the same gap, has (+1/0) shallow, about 0.021 eV from the conduction-band bottom by a hydrogen-like model.", "At a charge of +1, it has 6 O at 1.95 Å, where Ge had 6 O at 1.90 Å.", "In HSE06 some of the charge is in a band at a charge of 0, so that state is left out.", "At a charge of −1 the extra electrons spread widely from each of the search's usual starting structures that settled in PBEsol, whose conduction band lies too low. So three distorted starting structures were relaxed again at a k-point where that band lies 0.58 eV higher. The lowest structure that kept those electrons localised was relaxed in r²SCAN at the usual k-point, but gave no such state there. A DX centre isn't ruled out.", "These further numbers aren't settled. A state at a charge of 0 isn't counted, since some of the charge is in a band. If it is counted, then by HSE06's own states, at +1 and 0, (+1/0) lies 0.44 eV inside the conduction band. The energy of so spread an electron depends on the cell. At its one k-point, the perfect crystal's lowest empty level lies 0.73 eV above the conduction-band bottom, and the electron gains up to 0.16 eV by exchange with itself.", "A shallow level's depth isn't the hybrid's own, since the model takes its mass and permittivity from the study in r²SCAN. HSE06 often makes so wide a gap too narrow, by a few tenths of an eV or, in the widest, by over 2 eV, so levels may lie further from one edge or both than is given, and one just inside the true gap may be missed.", "The remaining notes are on the crystal's structure and ground state.", "The crystal lies 65 meV per atom above another structure of this formula, one from the Materials Project in space group I4_1/a."]}, "run_times": {"this_property": ["Our DFT code, r²SCAN single point (20 atoms, 54 k-points): 9 s on 4 vCPUs (AMD EPYC).", "Our DFT code, HSE06 single point (20 atoms, 54 k-points): 46 s on 16 vCPUs (AMD EPYC).", "Our DFT code, r²SCAN single point with band energies (20 atoms, 96 k-points, bands at 4 k-points): 15 s on 4 vCPUs (AMD EPYC).", "Our DFT code, r²SCAN DFPT Γ-point phonons, permittivity and Born charges with their ground state (20 atoms, 72 k-points, further k-points of its own for the field's response): 61 s on 16 vCPUs (AMD EPYC).", "pydefect, finite-size charge corrections, 15 runs: 2 s each on 4 vCPUs, summing to 30 s.", "Its runs, timed or not, include those on the perfect crystal, and the semilocal search for the defect's structures."]}}